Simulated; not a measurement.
{"formula": "Bi2CuO4", "space_group": "I4cm", "property": "refractive index and optical absorption", "method": {"name": "r²SCAN by independent particles, moved to HSE06's gap, without excitons, local fields, phonons or spin–orbit coupling", "program": "dft", "known_error": "We have no test on magnets, and in our tests on 54 other crystals with direct gaps over 1.2 eV, it missed the refractive index measured below the gap by 3% on average."}, "notes": ["Spin–orbit coupling, which is left out, narrows the band gap by an estimated 0.06 eV, and may move the onsets by as much.", "The onsets share the error of HSE06's gap. In our tests on nine magnetic oxides of copper, HSE06's gap was always wider than the measured one, by 1.4 eV on average.", "Coordinates of k are in the reciprocal axes of the conventional cell.", "The remaining notes are on the crystal's structure and ground state.", "A real form can lie above another if it is made at high pressure or temperature. DFT can also misrank two forms, as r²SCAN puts rutile above anatase, and hcp Co above bcc.", "r²SCAN binds monovalent Cu in oxides too weakly against divalent Cu and the metal, by about 0.1 eV for each Cu atom in our test against measurement. So it makes Cu₂O unstable against CuO and Cu, though the real one is stable.", "r²SCAN can choose the wrong magnetic order, or give one to a crystal that really has none."], "caution": "Some of these results are doubtful; see the notes after them.", "values": {"refractive_index_at_long_wavelengths": 2.31, "electronic_permittivity": 5.33, "refractive_index_at_589_nm": 2.43, "refractive_index_at_589_nm_by_polarisation": {"across c": 2.51, "along c": 2.27}, "birefringence_at_long_wavelengths": 0.149, "birefringence_at_589_nm": 0.238, "abbe_number": 12, "onset_of_direct_absorption_at_1_per_μm_eV": 3.35, "onset_above_band_gap_eV": 0.08, "onset_of_direct_absorption_at_10_per_μm_eV": 3.35, "direct_absorption_at_589_nm_per_μm": 0, "efficiency_of_an_ideal_solar_cell_0.5_μm_thick_by_direct_absorption_percent": 1.9}, "structure": {"cell": {"a": 8.858, "c": 5.532}, "sites": [["Bi", "8c", 0.1696, 0.6696, 0], ["Cu", "4a", 0, 0, 0.2046], ["O", "16d", 0.1119, 0.1861, 0.1893]], "relaxed_in": "r²SCAN", "starting_structure": "a calculated one from the Alexandria database"}, "ground_state": {"method": "r²SCAN", "program": "dft", "energy_above_hull_meV_per_atom": 88, "magnetic_order": "antiferromagnetic"}, "notes_on_the_results": {"notes": ["Every transition is moved up by 1.86 eV, which makes the least direct gap 3.35 eV, as in HSE06. The band gap in HSE06 is 3.27 eV, and without phonons nothing is absorbed between the two.", "The transition across r²SCAN's least direct gap, at the zone-boundary point k = (0.5, 0, 0.5), is weak: its Kane energy 2|p|²/m is 0.83 eV, as a mean over polarisations (1.2 across c and 0.02 along c). No transition at that point up to 3.0 eV higher has a mean Kane energy of 1 eV. But absorption is strong just above that gap, so the transition across the least direct gap doesn't describe the edge.", "The polarisations' onsets lie close together: their spread, from where one reaches 1 per μm to where all do, is 0.03 eV.", "Up to 10 eV, the mean ε₂, smoothed, has 5 peaks, of which the lowest in energy and the most prominent are 8.1 at 3.5 eV, 2.3 at 4.5 eV, 7.4 at 6.5 eV and 6.7 at 9.1 eV.", "The shift exceeds the gap that it corrects, so the strength of the absorption near the edge is uncertain. Where that absorption is strong, the index is uncertain too, even at long wavelengths. In a magnet one shift for all transitions is crude, and those within an ion's own shell, which colour many such crystals, are missing. If p, d or f levels of Bi form a band edge, spin–orbit coupling mixes them, which can brighten a weak or forbidden transition, though not one that parity forbids.", "The remaining notes are on the crystal's structure and ground state.", "The crystal lies 88 meV per atom above another structure of this formula, a measured one (COD 1006031) in space group P4/ncc.", "Without a U, the gap in r²SCAN of a compound with moments on an open d shell can be several times too narrow."]}, "run_times": {"this_property": ["HSE06 single point with band energies (14 atoms, 45 k-points, bands at 8 k-points, spin-polarised): 91 s on 16 vCPUs (AMD EPYC).", "r²SCAN single point with independent-particle optics, 2 runs (14 atoms, 180 k-points, spin-polarised): 39 s (1 k-point for the optics, 19 empty bands) and 5.3 min (46 empty bands) on 16 vCPUs (AMD EPYC).", "Together these used 2.0 vCPU-hours."]}}